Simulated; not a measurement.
{"formula": "LiBeN2H5F4", "space_group": "Pna2_1", "property": "second-order optical susceptibility", "method": {"name": "r²SCAN perturbation theory to third order, for the electrons at low frequency with the ions held", "program": "The DFT code, with our own scripts for the figures over directions", "known_error": "In our tests on 17 crystals with gaps over 1.5 eV in r²SCAN, a main entry was typically 15% from the one measured with infrared light and at worst 3 times it, in NaNO₂, and small entries were far rougher."}, "notes": ["The response has local fields but no excitons, and keeps r²SCAN's own gap, which is about 6.3 eV on its k-mesh, though a mesh can miss the band edges.", "d is half of χ⁽²⁾, in Voigt's notation with x, y and z along a, b and c. Symmetry, and Kleinman's at low frequency, gives the entries that aren't listed, and all change sign in the inverted crystal.", "A powder's d is Kurtz and Perry's root mean square over orientations, which ignores phase matching. The largest d is a size, without its sign.", "Miller's ratio is the powder's d over the cube of the mean linear susceptibility.", "The groups that contain hydrogen are held in one orientation here. In a real crystal such groups often turn or are disordered, which can average their share of the effect away.", "A direction in square brackets is a lattice vector's.", "The remaining notes are on the crystal's structure and ground state.", "The gap in r²SCAN is typically 20 to 30% too narrow, by our tests."], "structure": {"cell": {"a": 9.789, "b": 8.807, "c": 5.046}, "sites": [["Li", "4a", 0.1817, 0.0635, 0], ["Be", "4a", 0.158, 0.8712, 0.4995], ["N", "4a", 0.0222, 0.5868, 0.9861], ["N", "4a", 0.0562, 0.275, 0.4916], ["H", "4a", 0.0099, 0.5397, 0.8009], ["H", "4a", 0.0265, 0.1986, 0.349], ["H", "4a", 0.0463, 0.2265, 0.6766], ["H", "4a", 0.122, 0.6174, 0.0039], ["H", "4a", 0.1575, 0.3009, 0.4593], ["F", "4a", -0.0025, 0.8587, 0.4821], ["F", "4a", 0.195, 0.8868, 0.8003], ["F", "4a", 0.2029, 0.015, 0.3496], ["F", "4a", 0.2215, 0.7274, 0.3803]], "relaxed_in": "r²SCAN", "starting_structure": "a measured one from the Crystallography Open Database"}, "values": {"powder_d_pm_per_V": 0.32, "largest_d_with_pump_and_harmonic_polarised_alike_pm_per_V": 0.48, "light_polarised_for_that_d": "along [012]", "d_pm_per_V": {"d33": -0.38, "d32": -0.33, "d31": -0.13}, "refractive_indices_for_light_polarised": {"along a": 1.414, "along b": 1.424, "along c": 1.427}, "miller_ratio_pm_per_V": 0.304}, "measured": ["Measured: refractive index 1.4038 (single crystal, at 644 nm, greatest principal value).", "Measured: refractive index 1.3962 (at 1064 nm, least principal value).", "Measured: refractive index 1.4061 (single crystal, at 468 nm, least principal value).", "Measured: refractive index 1.4042 (single crystal, at 577 nm, middle principal value).", "Measured: refractive index 1.4027 (single crystal, at 644 nm, middle principal value)."], "ground_state": {"method": "r²SCAN", "program": "dft", "energy_above_hull_meV_per_atom": 107, "magnetic_order": "none"}, "run_times": {"this_property": ["r²SCAN DFPT Raman tensors and χ⁽²⁾ with their ground state (52 atoms, 12 k-points, 45-point k-mesh for the density and further k-points of its own for the field's response): 68 s on 16 vCPUs (Intel Xeon)."]}}